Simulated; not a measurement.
{"formula": "Y3Mg3PtAu2", "space_group": "P-62m", "property": "orbital make-up of the electronic states", "method": {"name": "r²SCAN, with Löwdin's projections of the states", "program": "our DFT code", "known_error": "In our tests on 61 crystals, our DFT code and VASP agreed within 0.05 eV on a centre and 1 point on a share nine times in ten, but another choice of orbitals often changes a share by 10 to 60% of itself, and typically moves a centre by 0.1 eV, or by 0.3 for an early metal's d and 0.7 for a metal's p."}, "notes": ["Our DFT code projects the states on free atoms' orbitals, made orthogonal by Löwdin's method, and our own script averages over energy, so counts and shares are approximate.", "A shell's centre is the mean energy of the middle 80% of its filled states, over all its element's atoms, and its marks are the means around their 10% and 90% points. Its count includes its share of the bonds, so a formally empty shell has one too.", "Energies are from the Fermi level, and states are counted down to −12 eV, or −17 for Y 4d. A shell may have gaps between its marks, so its centre is a mean and needn't be a level. Weight in a distant band can pull a mark far out, and the centre too.", "Densities of states are of both spins, and are converged to about 5%, except beside narrow peaks and in dips. Those at the Fermi level are averaged over about 0.1 eV, so beside a steep edge they take in its tail.", "The rest of the states lies in shells that aren't named, such as most elements' outer s, or in no orbital, as between the atoms. Most metals' empty p shells aren't projected on, so their neighbours' counts and shares take in part of that weight.", "The d shell of Y is wide enough to take in part of the neighbours' states, so its weight in the filled states and at the Fermi level can be too high.", "These states are calculated without spin–orbit coupling, which would split Au 5d and Pt 5d."], "values": {"filled_shells": {"Y 4d": {"electrons_per_atom": 2.2, "centre_eV": -2.15, "lower_mark_eV": -5.3, "upper_mark_eV": -0.2}, "Pt 5d": {"electrons_per_atom": 9.3, "centre_eV": -3.47, "lower_mark_eV": -3.9, "upper_mark_eV": -2.6}, "Au 5d": {"electrons_per_atom": 9.6, "centre_eV": -5.21, "lower_mark_eV": -5.5, "upper_mark_eV": -4.7}}, "states_at_the_fermi_level_per_eV_per_atom": 0.84, "mean_states_per_eV_per_atom_in_ranges_from_the_fermi_level": {"−1.5 to 0 eV": 0.48, "−0.3 to 0 eV": 0.85, "0 to 0.3 eV": 0.86, "0 to 1.5 eV": 0.57}, "shares_at_the_fermi_level_percent": {"Y 4d": 56, "Pt 5d": 3, "Au 5d": 2, "the rest": 39}, "states_at_the_fermi_level_per_eV_per_atom_of_its_element": {"Y 4d": 1.42, "Pt 5d": 0.19, "Au 5d": 0.07}}, "structure": {"cell": {"a": 7.473, "c": 4.135}, "sites": [["Y", "3f", 0.4048, 0, 0], ["Mg", "3g", 0.7599, 0, 0.5], ["Pt", "1a", 0, 0, 0], ["Au", "2d", "1/3", "2/3", 0.5]], "relaxed_in": "r²SCAN", "starting_structure": "a calculated one from the Open Quantum Materials Database"}, "ground_state": {"method": "r²SCAN", "program": "our DFT code", "energy_above_hull_meV_per_atom": 10, "magnetic_order": "none"}, "notes_on_the_results": {"notes": ["Within 1.5 eV of the Fermi level the density of states, per eV and atom and averaged over about 0.1 eV, is highest (0.93) at +0.30 eV. It stays above half of that from −0.47 to +1.08 eV. Within 1.5 eV of the Fermi level it is lowest (0.26) at +1.20 eV."]}, "run_times": {"this_property": ["Our DFT code, r²SCAN single point with density of states (9 atoms, 324 k-points, 1,600-point k-mesh for the density of states): 19 s on 16 vCPUs (AMD EPYC)."]}}